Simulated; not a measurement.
{"formula": "La2MnPt4Sn3", "space_group": "P-4m2", "property": "Bader charges", "method": {"name": "r²SCAN, with Bader's analysis of the density", "program": "our DFT code", "known_error": "In our tests on over 100 crystals, our DFT code's and VASP's mean charges of an element differed by 0.01 e in the median, and by about 0.3 e at most, in perchlorates, where our DFT code's match a calculation with all the electrons."}, "notes": ["Sites are numbered by element in the order of the structure's list, and are given only where an element's atoms differ by 0.05 e or more.", "A Bader charge is not an oxidation state: in a salt it's usually smaller, and in an alloy it also counts how the atoms share the space.", "Our own script averages the atoms' charges, and gives any maximum of the density on a bond between two like atoms of a non-metal or metalloid to those atoms.", "Electrons between the atoms, as in an electride, count as an atom's unless the density has a maximum there.", "The values leave out spin–orbit coupling.", "The remaining notes are on the crystal's structure and ground state.", "r²SCAN can give a metal moments that are too large, or that the real one lacks, and can choose the wrong order."], "structure": {"cell": {"a": 4.569, "c": 10.628}, "sites": [["La", "2g", 0, 0.5, 0.2532], ["Mn", "1a", 0, 0, 0], ["Pt", "1c", 0.5, 0.5, 0.5], ["Pt", "1d", 0, 0, 0.5], ["Pt", "2g", 0, 0.5, 0.8749], ["Sn", "1b", 0.5, 0.5, 0], ["Sn", "2g", 0, 0.5, 0.6298]], "relaxed_in": "r²SCAN", "starting_structure": "a calculated one from the Alexandria database"}, "values": {"mean_charges_e": {"La": 1.65, "Mn": 0.78, "Pt": -1.37, "Sn": 0.47}, "charges_of_unlike_sites_e": {"Pt1": -1.1, "Pt2": -1.12, "Pt3": -1.63, "Sn1": 0.38, "Sn2": 0.51}, "mean_basin_volumes_Å3": {"La": 22.7, "Mn": 13.9, "Pt": 25.9, "Sn": 19.6}}, "ground_state": {"method": "r²SCAN", "program": "our DFT code", "energy_above_hull_meV_per_atom": 59, "magnetic_order": "antiferromagnetic"}, "run_times": {"this_property": ["Our DFT code, r²SCAN single point with Bader charges (20 atoms, 192 k-points, spin-polarised): 87 s on 16 vCPUs (Intel Xeon)."]}}